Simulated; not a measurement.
{"formula": "La2NiGa4Sn2", "space_group": "I4/mmm", "property": "relaxed structure and formation energy", "method": {"name": "r²SCAN", "program": "dft", "known_error": "On alloys and other crystals with few anions or none in our tests, it missed measured formation enthalpies by 0.05 eV per atom and volumes by 1.5% on average. Its competing phases and elements may have used any of our builds. Put on one zero, their energies agreed within 0.13 meV per atom in nine of ten, but about one magnetic run in fifty ended in another state."}, "notes": ["A learned potential took the relaxation's first steps, and DFT finished it. No distortion of lower symmetry was looked for, except any that an order of spins or orbitals brings, so the crystal may be unstable against one.", "The values with spin–orbit coupling rest on a further run, with no atom moved. All the others leave it out.", "The hull is built from a list of measured and predicted phases of these elements, in the same method. Most of those were relaxed by a learned potential and then loosely by DFT, which in a few left the potential's cell as it was.", "In our tests the cohesive energies of 22 transition metals missed by 0.4 eV per atom on average, and a compound carries its elements' errors in proportion.", "The states at the Fermi level are averaged over about 0.1 eV.", "Our list of phases has no other structure of this formula, so none was compared.", "r²SCAN puts grey tin, the reference for Sn, about 0.1 eV per atom too far below white tin, the metal (against the real difference in Mehl et al., arXiv:2010.07168). So a metal's formation energy can be about 0.1 eV too high for each Sn atom, as our fit to measured intermetallics also finds, with a wide scatter. That changes its energy above the hull only where elemental Sn is a competing phase."], "values": {"formation_energy_eV_per_atom": -0.538, "energy_above_hull_meV_per_atom": 131, "cohesive_energy_eV_per_atom": 3.92, "band_gap_eV": 0.0, "states_at_fermi_level_per_eV_per_atom": 0.42, "unenhanced_sommerfeld_coefficient_mJ_per_K2_per_mol_of_atoms": 0.99, "density_g_per_cm3": 7.26, "volume_Å3_per_atom": 21.67, "magnetic_order": "none", "formation_energy_with_spin_orbit_eV_per_atom": -0.539, "band_gap_with_spin_orbit_eV": 0.0, "states_at_fermi_level_with_spin_orbit_per_eV_per_atom": 0.42, "dimensions_of_bonding": 3, "is_polar": false, "nearest_neighbours_Å": {"Ni–Ga": 2.5, "Ni–Sn": 2.58, "La–Ga": 3.26}, "neighbours": {"La": "8 Ga at 3.26 Å and 4 Sn at 3.27 Å [cuboctahedron]", "Ni": "4 Ga at 2.50 Å and 2 Sn at 2.58 Å", "Ga": "1 Ni at 2.50 Å, 2 Sn at 2.91 Å, 2 Ga at 2.98 Å and 4 La at 3.26 Å", "Sn": "1 Ni at 2.58 Å, 4 Ga at 2.91 Å and 4 La at 3.27 Å"}, "shortest_distances_of_other_pairs_Å": {"La–Ni": 3.99}, "lowest_mixture_of_other_formulas": [{"formula": "LaGaSn", "space_group": "P3m1", "share_of_atoms": 0.619, "formation_energy_eV_per_atom": -0.811, "structure_is_from": "Alexandria"}, {"formula": "Ni2Ga3", "space_group": "P-3m1", "share_of_atoms": 0.238, "formation_energy_eV_per_atom": -0.426, "structure_is_from": "the Materials Project"}, {"formula": "LaNiGa6", "space_group": "P4/mmm", "share_of_atoms": 0.127, "formation_energy_eV_per_atom": -0.518, "structure_is_by_analogy": true}, {"formula": "Sn", "share_of_atoms": 0.016}], "energy_above_that_mixture_meV_per_atom": 131}, "structure": {"cell": {"a": 6.523, "c": 9.164}, "sites": [["La", "4d", 0, 0.5, 0.25], ["Ni", "2a", 0, 0, 0], ["Ga", "8h", 0.2715, 0.2715, 0], ["Sn", "4e", 0, 0, 0.2813]], "relaxed_in": "r²SCAN", "before_relaxation": {"source": "a calculated one from the Alexandria database", "space_group": "I4/mmm", "cell": {"a": 6.571, "c": 9.219}, "sites": [["La", "4d", 0, 0.5, 0.25], ["Ni", "2a", 0, 0, 0], ["Ga", "8h", 0.2702, 0.2702, 0], ["Sn", "4e", 0, 0, 0.2812]]}}, "notes_on_the_results": {"notes": ["The formation energy is relative to double hcp La, ferromagnetic fcc Ni, α-Ga and grey Sn.", "No lower state came from starting with parallel or opposed spins."]}, "run_times": {"relaxation_and_ground_state": ["The learned potential PET-OMat, first guess at the structure, which DFT may not use (9 atoms): 10 s on 4 vCPUs (AMD EPYC).", "r²SCAN single point, 7 runs: from 9 s (9 atoms, 192 k-points, spin-polarised, light settings) to 36 s (9 atoms, 8×8×8 k-mesh) on 4 vCPUs, summing to 2.3 min.", "r²SCAN single point (18 atoms, 96 k-points, spin-polarised, light settings): 19 s on 16 vCPUs (Intel Xeon).", "r²SCAN relaxation (9 atoms, 192 k-points, 5 steps): 24 s on 4 vCPUs (Intel Xeon).", "r²SCAN relaxation (9 atoms, 8×8×8 k-mesh, 4 steps): 14 s on 16 vCPUs (Intel Xeon).", "r²SCAN single point with band energies (9 atoms, 6×6×6 k-mesh, bands at 106 k-points): 11 s on 4 vCPUs (AMD EPYC).", "r²SCAN single point with density of states (9 atoms, 5×5×5 k-mesh, 10×10×10 k-mesh for the density of states): 24 s on 4 vCPUs (Intel Xeon).", "r²SCAN+SOC single point with density of states (9 atoms, 5×5×5 k-mesh, 10×10×10 k-mesh for the density of states): 25 s on 16 vCPUs (Intel Xeon).", "Together these used 29 vCPU-minutes."]}}